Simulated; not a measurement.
{"formula": "Mg2IrAu", "space_group": "I4/mmm", "property": "relaxed structure and formation energy", "method": {"name": "r²SCAN", "program": "dft", "known_error": "On alloys and other crystals with few anions or none in our tests, it missed measured formation enthalpies by 0.05 eV per atom and volumes by 1.5% on average. Its competing phases and elements may have used any of our builds. Put on one zero, their energies agreed within 0.13 meV per atom in nine of ten, but about one magnetic run in fifty ended in another state."}, "notes": ["A learned potential took the relaxation's first steps, and DFT finished it. No distortion of lower symmetry was looked for, except any that an order of spins or orbitals brings, so the crystal may be unstable against one.", "The values with spin–orbit coupling rest on a further run, with no atom moved. All the others leave it out.", "The hull is built from a list of measured and predicted phases of these elements, in the same method. Most of those were relaxed by a learned potential and then loosely by DFT, which in a few left the potential's cell as it was.", "In our tests the cohesive energies of 22 transition metals missed by 0.4 eV per atom on average, and a compound carries its elements' errors in proportion.", "The states at the Fermi level are averaged over about 0.1 eV.", "The formation energy is relative to hcp Mg, fcc Ir and fcc Au."], "structure": {"cell": {"a": 4.236, "c": 7.05}, "sites": [["Mg", "4d", 0, 0.5, 0.25], ["Ir", "2a", 0, 0, 0], ["Au", "2b", 0, 0, 0.5]], "relaxed_in": "r²SCAN", "before_relaxation": {"source": "a calculated one from the Alexandria database", "space_group": "I4/mmm", "cell": {"a": 4.276, "c": 7.14}, "sites": [["Mg", "4d", 0, 0.5, 0.25], ["Ir", "2a", 0, 0, 0], ["Au", "2b", 0, 0, 0.5]]}}, "values": {"formation_energy_eV_per_atom": -0.472, "energy_above_hull_meV_per_atom": 36, "cohesive_energy_eV_per_atom": 3.96, "band_gap_eV": 0.0, "states_at_fermi_level_per_eV_per_atom": 0.24, "unenhanced_sommerfeld_coefficient_mJ_per_K2_per_mol_of_atoms": 0.56, "density_g_per_cm3": 11.49, "volume_Å3_per_atom": 15.81, "magnetic_order": "none", "formation_energy_with_spin_orbit_eV_per_atom": -0.468, "band_gap_with_spin_orbit_eV": 0.0, "states_at_fermi_level_with_spin_orbit_per_eV_per_atom": 0.26, "dimensions_of_bonding": 3, "is_polar": false, "nearest_neighbours_Å": {"Mg–Au": 2.76, "Mg–Ir": 2.76}, "neighbours": {"Mg": "4 Ir at 2.76 Å, 4 Au at 2.76 Å and 4 Mg at 3.00 Å [cuboctahedron]", "Ir": "8 Mg at 2.76 Å and 4 Au at 3.00 Å [cuboctahedron]", "Au": "8 Mg at 2.76 Å and 4 Ir at 3.00 Å [cuboctahedron]"}, "lowest_mixture_of_other_formulas": [{"formula": "MgAu", "space_group": "Pm-3m", "share_of_atoms": 0.5, "formation_energy_eV_per_atom": -0.61, "structure_is_from": "the Materials Project"}, {"formula": "MgIr", "space_group": "Cmce", "share_of_atoms": 0.5, "formation_energy_eV_per_atom": -0.401, "structure_is_from": "the Materials Project"}], "energy_above_that_mixture_meV_per_atom": 34}, "notes_on_the_results": {"notes": ["The crystal lies 36 meV per atom above another structure of this formula, one from Alexandria in space group P4/mmm. That structure has a formation energy of −0.508 eV per atom and 15.9 Å³ per atom, and is listed with 4 atoms in its primitive cell. On its own mesh of k-points, that structure's gap is zero in r²SCAN.", "No lower state came from starting with parallel spins."]}, "run_times": {"relaxation_and_ground_state": ["The learned potential PET-MAD, first guess at the structure, which DFT may not use (4 atoms): 11 s on 4 vCPUs (AMD EPYC).", "r²SCAN single point, 4 runs (4 atoms): from 6 s (128 k-points, spin-polarised) to 13 s (600 k-points, spin-polarised, light settings) on 4 vCPUs (Intel Xeon), summing to 36 s.", "r²SCAN relaxation (4 atoms, 600 k-points, 5 steps): 11 s on 4 vCPUs (Intel Xeon).", "r²SCAN relaxation (4 atoms, 3,456 k-points, 5 steps): 13 s on 16 vCPUs (AMD EPYC).", "r²SCAN single point with band energies (4 atoms, 9×9×9 k-mesh, bands at 301 k-points): 11 s on 4 vCPUs (Intel Xeon).", "r²SCAN single point with density of states (4 atoms, 14×14×14 k-mesh): 22 s on 4 vCPUs (Intel Xeon).", "r²SCAN+SOC single point with density of states (4 atoms, 14×14×14 k-mesh): 30 s on 16 vCPUs (Intel Xeon).", "Together these used 18 vCPU-minutes."]}}